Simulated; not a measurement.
{"formula": "Ca6SeS5", "space_group": "C2/m", "property": "lattice thermal conductivity", "of": {"temperature_K": 300}, "method": {"name": "the phonons' Boltzmann equation with three-phonon, four-phonon and isotope scattering, and wave-like tunnelling between branches, on forces from r²SCAN", "program": "The DFT code, phono3py 4.13 and FourPhonon 1.3, with our own scripts for the force constants", "known_error": "In our test of r²SCAN near 300 K on 44 crystals that are bonded in three dimensions, it lay typically 13% above single crystals' measured values and 50% above polycrystals', and one in ten was off by a factor of 2."}, "notes": ["Se and S are ordered here on sites with like surroundings, over which a real sample may mix them at random. The conductivity is the ordered model's. Scattering by disorder is left out, so the disordered alloy's may be several times lower, above all where it mixes unlike masses.", "The conductivity is a mean over directions, for the perfect lattice as it is at 0 K, whether or not that survives to this temperature.", "The force constants were fitted to the forces in 118 randomly displaced supercells, with Born charges found by perturbation theory with r²SCAN.", "The strongest bonds set the cubic forces' share, which says little of a loosely held atom.", "The carriers' medians are weighted by the heat that each mode carries, and that of the free path needn't be the product of the other two. These medians follow whichever modes still carry the heat, so more scattering can raise them.", "Branches are counted from the lowest at each wavevector.", "The phonons' mesh has 810 wavevectors, and a listed mode's share of the heat is that of all its equivalent wavevectors together. The modes nearest Γ also stand for the longer waves that the mesh misses, so their shares, and those of the lowest frequencies, depend on the mesh.", "Tunnelling between branches is in the conductivity, and is left out of the shares of the heat and of the medians.", "This cell is nearly made up of copies of a smaller one, whose branches it folds together, so tunnelling's share isn't settled. In our test, on structures that a learned potential relaxed and with its forces, practically pure MgO, Si and AlN in cells of 16 to 64 atoms got 11 to 25% less conductivity than in their own cells, and up to 22% of it counted as tunnelling, against under 1%.", "An element's sites are numbered in the order in which the structure lists them.", "Wavevectors q are in the reciprocal axes of the conventional cell. After ≡ comes the shortest equivalent one.", "The remaining notes are on the crystal's structure and ground state.", "The gap in r²SCAN is typically 20 to 30% too narrow, by our tests."], "structure": {"cell": {"a": 7.027, "b": 12.169, "c": 7.025, "beta": 109.48}, "sites": [["Ca", "4i", 0.2548, 0, 0.7464], ["Ca", "8j", 0.2461, 0.3303, 0.7476], ["Se", "2a", 0, 0, 0], ["S", "2d", 0, 0.5, 0.5], ["S", "4g", 0, 0.3334, 0], ["S", "4h", 0, 0.166, 0.5]], "relaxed_in": "r²SCAN", "starting_structure": "a calculated one from the Alexandria database"}, "values": {"conductivity_W_per_m_K": 10, "conductivity_by_axis_W_per_m_K": {"a": 10, "b": 10, "c": 11}, "principal_conductivities_W_per_m_K": [9.9, 10, 11], "isotopically_pure_conductivity_W_per_m_K": 11, "conductivity_in_100_nm_grains_W_per_m_K": 6.1, "conductivity_by_axis_within_one_100_nm_grain_W_per_m_K": {"a": 6.3, "b": 5.7, "c": 6.5}, "frequency_below_which_heat_is_carried_in_100_nm_grains_cm-1": {"50%": 107, "90%": 212}, "percent_of_heat_by_the_lowest_three_branches_in_100_nm_grains": 52, "lattice_thermal_diffusivity_mm2_per_s": 6.3, "isochoric_heat_capacity_MJ_per_m3_K": 1.63, "heat_carriers": {"median_free_path_nm": 48, "median_speed_km_per_s": 3.1, "median_lifetime_ps": 14, "percent_of_heat_capacity_that_carries_half_the_heat": 1.6}, "frequency_below_which_heat_is_carried_cm-1": {"50%": 75, "90%": 184}, "percent_of_heat_by_frequency_cm-1": {"0 to 25": 10, "25 to 50": 22, "50 to 75": 17, "75 to 100": 16, "100 to 125": 8, "125 to 150": 10, "150 to 175": 5, "175 to 200": 4, "200 to 225": 3, "over 225": 5}, "percent_of_heat_by_branch": {"1": 39, "2": 15, "3": 15, "4": 2, "5": 2, "6": 3, "7 to 36": 24}, "modes_that_carry_the_most_heat": [{"branch": 1, "at": "q = (0, 1/5, 0)", "equivalent_wavevectors": 2, "frequency_cm-1": 19, "speed_km_per_s": 3.5, "lifetime_ps": 480, "percent_of_heat": 4.0}, {"branch": 2, "at": "q = (1/9, 0, −1/9)", "equivalent_wavevectors": 2, "frequency_cm-1": 23, "speed_km_per_s": 3.4, "lifetime_ps": 340, "percent_of_heat": 2.6}, {"branch": 1, "at": "q = (1/9, 0, −1/9)", "equivalent_wavevectors": 2, "frequency_cm-1": 22, "speed_km_per_s": 3.4, "lifetime_ps": 320, "percent_of_heat": 2.5}, {"branch": 1, "at": "q = (0, 1/5, 1/9)", "equivalent_wavevectors": 4, "frequency_cm-1": 27, "speed_km_per_s": 3.5, "lifetime_ps": 170, "percent_of_heat": 2.4}, {"branch": 1, "at": "q = (1/9, 1/5, 0)", "equivalent_wavevectors": 4, "frequency_cm-1": 27, "speed_km_per_s": 3.5, "lifetime_ps": 170, "percent_of_heat": 2.3}, {"branch": 3, "at": "q = (0, 0, 1/9)", "equivalent_wavevectors": 2, "frequency_cm-1": 34, "speed_km_per_s": 6.1, "lifetime_ps": 85, "percent_of_heat": 2.1}, {"branch": 3, "at": "q = (1/9, 0, 0)", "equivalent_wavevectors": 2, "frequency_cm-1": 34, "speed_km_per_s": 6.1, "lifetime_ps": 77, "percent_of_heat": 1.9}, {"branch": 1, "at": "q = (1/9, 1/5, 1/9)", "equivalent_wavevectors": 4, "frequency_cm-1": 37, "speed_km_per_s": 3.3, "lifetime_ps": 160, "percent_of_heat": 1.6}], "heat_capacity_weighted_anharmonic_linewidth_percent_of_frequency": 0.72, "cubic_forces_at_classical_thermal_displacements_percent_of_harmonic": 17, "four_phonon_percent_of_heat_carrying_phonons_scattering": 10, "tunnelling_percent_of_conductivity": null}, "ground_state": {"method": "r²SCAN", "program": "dft", "energy_above_hull_meV_per_atom": 5, "magnetic_order": "none"}, "notes_on_the_results": {"notes": ["The direction of the lowest principal value lies 25° from the normal to b and c.", "The conductivity would be 15% higher without four-phonon scattering, and 1% lower in the relaxation-time approximation.", "Our own correction for the longest sound waves, which phono3py's mesh samples poorly, gives 10% of the conductivity.", "The grains' walls are taken to scatter every phonon. The conductivity in grains includes 0.34 W/(m K) of tunnelling, which was calculated again with the walls' scattering added to the modes' widths. The values by axis within one grain include tunnelling.", "Tunnelling isn't calculated again for the mean values without four-phonon scattering and with one isotope of each element, but is held at 0.34 W/(m K).", "By the fitted force constants, the lowest optical mode at Γ is 129 cm⁻¹, with 55% of its kinetic energy on Se and 37% on Ca (21% on Ca1 and 16% on Ca2); and the lowest mode of the waves that double the cell, at the zone-boundary point q = (1, 0, 0) ≡ (0, 1, 0), is 86 cm⁻¹, with 43% of its kinetic energy on Se, 40% on Ca (29% on Ca1 and 10% on Ca2) and 18% on S. A mode can be low because its atoms are heavy, so these shares needn't show which atom is held most loosely.", "A separate calculation of its harmonic spectrum, by frozen waves, found no imaginary mode at its own wavevectors."]}, "run_times": {"this_property": ["Drawing of randomly displaced supercells: 2 s on 4 vCPUs (AMD EPYC).", "r²SCAN single point, 110 runs: from 6 s (48 atoms, 6 k-points) to 33 s (60 atoms, 16 k-points) on 16 vCPUs (AMD EPYC), summing to 24 min.", "r²SCAN single point, 12 runs (36 atoms, 2×2×2 k-mesh): 21 to 26 s each on 4 vCPUs (AMD EPYC), summing to 4.7 min.", "r²SCAN DFPT permittivity and Born charges with their ground state (12 atoms, 36 k-points, further k-points of its own for the field's response): 21 s on 16 vCPUs (AMD EPYC).", "phono3py and FourPhonon, phonon Boltzmann transport with three-phonon scattering and randomly sampled four-phonon processes, after a fit of force constants to given forces (12 atoms, 810 three-phonon q-points): 8.1 min on 16 vCPUs (AMD EPYC).", "Together these used 9.1 vCPU-hours."]}}